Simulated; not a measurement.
{"formula": "Zr2Ni4GaSb", "space_group": "P-3m1", "property": "Mössbauer parameters", "of": {"nucleus": "121Sb"}, "method": {"name": "r²SCAN", "program": "dft", "known_error": "In our tests its isomer shifts missed 16 measured ones by 0.5 mm/s on average, and its quadrupole couplings missed 83 measured ones of various elements, three of them Sb's, by 10% in the median."}, "notes": ["The parameters are for atoms at rest. Velocities are for the γ ray of 37.13 keV. The coupling is eQVzz, for the ground level's tabulated quadrupole moment Q of −543 mb (Stone, IAEA, INDC(NDS)-0833, 2021).", "The isomer shift is against InSb, from the density at the nucleus by a straight line that is fitted to the measured shifts of 16 sites. In our tests that line put InSb itself at +0.47 mm/s, and not at zero. How well it ranks similar crystals hasn't been tested.", "Spin–orbit coupling is left out, which can move the gradients at and beside Sb. In our tests it moved some heavy elements' by next to nothing, and Bi's in Bi₂Se₃ by over half."], "structure": {"cell": {"a": 4.131, "c": 8.188}, "sites": [["Zr", "2d", "1/3", "2/3", 0.2412], ["Ni", "2d", "1/3", "2/3", 0.6011], ["Ni", "2d", "1/3", "2/3", 0.92], ["Ga", "1a", 0, 0, 0], ["Sb", "1b", 0, 0, 0.5]], "relaxed_in": "r²SCAN", "starting_structure": "a calculated one from the Open Quantum Materials Database"}, "values": {"sites": {"Sb": {"isomer_shift_mm_per_s": 3.23, "quadrupole_coupling_mm_per_s": -3.28, "Vzz_1e21_V_per_m2": 7.48, "asymmetry": 0, "Vzz_axis": "along c"}}}, "ground_state": {"method": "r²SCAN", "program": "dft", "energy_above_hull_meV_per_atom": 24, "magnetic_order": "none"}, "notes_on_the_results": {"notes": ["By Löwdin's projections, Sb's valence shell holds 1.50 s and 3.83 p electrons, of which the p orbital along the axis of Vzz holds 1.24 electrons, and the two across it 1.30 each on average. These counts move charge from anions to cations, so they compare only between sites with like neighbours, and to about 0.03 electron. In our tests an imbalance of under 0.2 electron followed the gradient poorly. In a few test crystals an s electron was worth about −19 mm/s of shift, and a p electron +1."]}, "run_times": {"this_property": ["r²SCAN single point with electric field gradients, 2 runs (8 atoms): 17 s (1,944 k-points) and 28 s (4,000 k-points) on 16 vCPUs (AMD EPYC).", "r²SCAN single point (8 atoms, 882 k-points): 40 s on 4 vCPUs (AMD EPYC).", "Together these used 15 vCPU-minutes."]}}